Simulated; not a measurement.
{"formula": "Ba(SCN)2", "space_group": "C2/c", "property": "Seebeck coefficient against doping and temperature", "of": {"carriers": "electrons"}, "method": {"name": "Boltzmann equation at a constant relaxation time, on r²SCAN's bands with spin–orbit coupling", "program": "The DFT code and BoltzTraP2 26.3.1", "known_error": "In our only tests with gaps over 1 eV in r²SCAN, on three oxides and TiCoSb, whose gaps reach 2.2 eV, it fell short of all 14 measured coefficients, typically by a third. Our checks add no k-points between the lines that a note describes, so a value can occasionally be off by several times what they show, above all where many bands cross near an edge, as in a supercell."}, "notes": ["Each mass is that of one parabolic band with as many electrons and the same conductivity or Seebeck coefficient.", "The values without an axis are for grains of all orientations side by side. In so low a symmetry the axes are the conductivity's principal ones, which are found anew at each doping and temperature.", "While one sign of carrier conducts, the coefficient depends on how the relaxation time changes with energy, and not on its length. The second set of values has scattering in proportion to the density of states, which in doped crystals missed measurements by more, nearly always falling short, and sometimes had the wrong sign.", "Doping only moves the Fermi level in the static crystal's bands, which is crude at 10²¹ per cm³. Phonon drag and polarons are left out, and whether the crystal can be so doped or so heated isn't calculated.", "The remaining notes are on the crystal's structure and ground state.", "The gap in r²SCAN is typically 20 to 30% too narrow, by our tests."], "caution": "Some of these results are doubtful; see the notes after them.", "structure": {"cell": {"a": 10.443, "b": 6.86, "c": 8.541, "beta": 89.56}, "sites": [["Ba", "4e", 0, 0.1036, 0.25], ["C", "8f", 0.1204, 0.356, 0.6073], ["N", "8f", 0.0626, 0.2223, 0.5578], ["S", "8f", 0.2011, 0.4617, 0.1777]], "relaxed_in": "r²SCAN", "starting_structure": "a calculated one from the Materials Project"}, "values": {"net_doping_per_cm3": [1e+18, 1e+19, 1e+20, 1e+21], "seebeck_coefficient_microvolt_per_K": {"300 K": [-701, -503, -308, -126], "600 K": [-766, -567, -369, -171], "900 K": [-794, -596, -397, -198]}, "seebeck_coefficient_with_scattering_by_density_of_states_microvolt_per_K": {"300 K": [-633, -436, -249, -128], "600 K": [-760, -562, -366, -184], "900 K": [-799, -601, -403, -207]}, "seebeck_coefficient_by_axis_microvolt_per_K": {"best conducting": {"300 K": [-691, -493, -298, -116], "600 K": [-756, -558, -360, -163], "900 K": [-787, -589, -390, -192]}, "second": {"300 K": [-743, -545, -349, -157], "600 K": [-793, -595, -396, -193], "900 K": [-812, -614, -415, -212]}, "third": {"300 K": [-679, -481, -286, -105], "600 K": [-743, -545, -347, -150], "900 K": [-776, -577, -379, -181]}}, "conductivity_over_relaxation_time_1e18_per_ohm_m_s": {"300 K": [0.013, 0.13, 1.3, 11], "600 K": [0.011, 0.11, 1.1, 9.9], "900 K": [0.0097, 0.097, 0.96, 9.2]}, "conductivity_over_relaxation_time_by_axis_1e18_per_ohm_m_s": {"best conducting": {"300 K": [0.022, 0.21, 2.1, 17], "600 K": [0.016, 0.16, 1.6, 15], "900 K": [0.014, 0.14, 1.4, 13]}, "second": {"300 K": [0.0092, 0.092, 0.93, 10], "600 K": [0.01, 0.1, 1.0, 10], "900 K": [0.01, 0.1, 1.0, 10]}, "third": {"300 K": [0.008, 0.08, 0.77, 5.8], "600 K": [0.0055, 0.055, 0.54, 4.7], "900 K": [0.0045, 0.045, 0.45, 4.1]}}, "fermi_level_above_the_conduction_band_bottom_eV": {"300 K": [-0.14, -0.08, -0.02, 0.06], "600 K": [-0.35, -0.23, -0.11, 0.03], "900 K": [-0.56, -0.38, -0.2, 0.0]}, "conductivity_mass_in_electron_masses": {"300 K": [2.2, 2.2, 2.2, 2.6], "600 K": [2.6, 2.6, 2.7, 2.8], "900 K": [2.9, 2.9, 2.9, 3.0]}, "seebeck_mass_in_electron_masses": {"300 K": [5.0, 5.0, 5.0, 4.8], "600 K": [4.1, 4.1, 4.1, 3.7], "900 K": [3.4, 3.4, 3.4, 3.1]}, "highest_power_factor_over_relaxation_time_1e10_W_per_m_K2_s": {"300 K": 19, "600 K": 29, "900 K": 36}, "doping_at_that_power_factor_per_cm3": {"300 K": 6e+20, "600 K": 9e+20, "900 K": 1e+21}, "seebeck_coefficient_at_that_power_factor_microvolt_per_K": {"300 K": -168, "600 K": -181, "900 K": -198}, "gap_of_these_bands_eV": 4.36}, "ground_state": {"method": "r²SCAN", "program": "dft", "energy_above_hull_meV_per_atom": 135, "magnetic_order": "none"}, "notes_on_the_results": {"notes": ["The bands have a gap of 4.36 eV, against a gap of 4.36 eV without spin–orbit coupling.", "Within 0.3 eV of their bottom, the conduction bands have minima at a point near k = (0.99, 0.01, −0.31) (2 valleys), at a point near k = (0.01, 0.57, 0) (2 valleys, 0.02 eV higher), at the zone-boundary point k = (1, 0, 0) (one valley, 0.16 eV higher) and at the zone-boundary point k = (1, 0, 0) (one valley, 0.26 eV higher). Here k is in the reciprocal axes of the conventional cell. Valleys with a barrier of under 15 meV between them count as one. Where two bands cross, the interpolation can make the crossing look like a valley.", "The sums count the calculated bands' states within 1.2 eV of the band edges, with BoltzTraP2's limit on the Fermi function's argument (fd._FD_XMAX) set to 60. For the second set, our script finds the mean squared velocity at each energy in bins of 0.005 meV, on up to eight randomly shifted k-meshes.", "BoltzTraP2 interpolated the bands from 636 k-points that symmetry leaves distinct, and misses further points near the edges by about 1 meV. The crystal's lattice planes lie up to 8.5 Å apart, so each k-point near a band edge was put on a line of 12 across the zone, at right angles to those planes. As a check, the sums were repeated with lines of half as many, and with a Fourier series that is smoother from one line to the next, each time with other random shifts. That changes the given tables of Seebeck coefficients and conductivities by 2% or less, with a coefficient's size taken as at least 86 μV/K and at most 500.", "The highest power factor is sought among the dopings of 10¹⁷ to 10²¹ per cm³ that give the coefficient the carriers' own sign, and leave the Fermi level within 0.5 eV of the gap. At 900 K it is still rising at one of those limits."]}, "run_times": {"this_property": ["r²SCAN+SOC single point with band energies, 3 runs (14 atoms, 36 k-points): from 11 s (bands at 24 k-points) to 56 s (bands at 210 k-points) on 16 vCPUs (AMD EPYC), summing to 81 s.", "r²SCAN+SOC single point with band energies, 2 runs (14 atoms, 36 k-points): 1.7 min (bands at 200 k-points) and 1.8 min (bands at 201 k-points) on 16 vCPUs (Intel Xeon).", "BoltzTraP2, band interpolation and Boltzmann transport, 3 runs (14 atoms, 16 bands): from 34 s (636 irreducible k-points) to 50 s (363 irreducible k-points) on 4 vCPUs (AMD EPYC), summing to 2.2 min.", "BoltzTraP2, band interpolation and search for valleys (14 atoms, 16 bands, 241 irreducible k-points): 2 s on 4 vCPUs (AMD EPYC).", "Together these used 87 vCPU-minutes."]}}